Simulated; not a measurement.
{"formula": "CuRhS2", "space_group": "R3m", "property": "refractive index and optical absorption", "method": {"name": "r²SCAN by independent particles, moved to HSE06's gap, without excitons, local fields, phonons or spin–orbit coupling", "program": "dft"}, "notes": ["The onsets share the error of HSE06's gap. In our tests on 13 compounds of Ru, Rh or Os without moments, to which it gave under 2.3 eV, HSE06's gap was always wider than the measured one, by 0.35 eV on average.", "Coordinates of k are in the reciprocal axes of the conventional cell.", "The remaining notes are on the crystal's structure and ground state.", "r²SCAN puts Cu's and Ag's filled d levels too high, so such a compound's gap is typically 0.6 to 1.1 eV too narrow, and can close."], "caution": "Some of these results are doubtful; see the notes after them.", "values": {"refractive_index_at_long_wavelengths": 3.91, "electronic_permittivity": 15.3, "refractive_index_at_589_nm": 5.14, "refractive_index_at_589_nm_by_polarisation": {"across c": 5.33, "along c": 4.89}, "birefringence_at_long_wavelengths": 0.187, "birefringence_at_589_nm": 0.44, "abbe_number": null, "onset_of_direct_absorption_at_1_per_μm_eV": 1.64, "onset_above_band_gap_eV": 0.59, "onset_of_direct_absorption_at_10_per_μm_eV": 1.78, "direct_absorption_at_589_nm_per_μm": 51, "efficiency_of_an_ideal_solar_cell_0.5_μm_thick_by_direct_absorption_percent": 16.4}, "structure": {"cell": {"a": 3.52, "c": 18.076}, "sites": [["Cu", "3a", 0, 0, 0], ["Rh", "3a", 0, 0, 0.1491], ["S", "3a", 0, 0, 0.4037], ["S", "3a", 0, 0, 0.8801]], "relaxed_in": "r²SCAN", "starting_structure": "a calculated one from the Alexandria database"}, "ground_state": {"method": "r²SCAN", "program": "dft", "energy_above_hull_meV_per_atom": 43, "magnetic_order": "none"}, "notes_on_the_results": {"notes": ["The shift to HSE06's gap, of 0.87 eV, is probably set by d or f levels. It would then be false for the other transitions, and this spectrum far from the real one.", "Every transition is moved up by 0.87 eV, which makes the least direct gap 1.64 eV, as in HSE06. The band gap in HSE06 is 1.04 eV, and without phonons nothing is absorbed between the two.", "The transition across r²SCAN's least direct gap, at a point near k = (0.25, 0, 0.94), is weak: its Kane energy 2|p|²/m is 0.48 eV, as a mean over polarisations (0.02 across c and 1.4 along c). No transition at that point up to 3.0 eV higher has a mean Kane energy of 1 eV.", "Some polarisation reaches 1 per μm at 1.64 eV, and at 1.73 eV all of them do, a spread of 0.10 eV. By axis, it is first reached at 1.73 eV across c and 1.64 eV along c.", "Up to 9 eV, the mean ε₂, smoothed by 0.1 eV, has peaks of 22 at 2.2 eV and 7.9 at 6.6 eV.", "Light of 589 nm lies above the direct gap, so the index there is the real part of a complex one, which we haven't tested and which can change fast with the wavelength. The mean index doesn't rise from 656 nm to 486, where it is 5.65 and 4.30, so it has no Abbe number.", "Sunlight (AM1.5G) offers 46.0 mA/cm² above the band gap of 1.04 eV, of which a film 500 nm thick on a mirror, with no reflection at its front, absorbs 24.3 by direct transitions. With only the radiative loss of a perfect absorber with that gap, a film's efficiency would be 16.4%. With so indirect a gap a real film also absorbs with a phonon's help, as silicon does, and could be far more efficient. That is as uncertain as the absorption near the edge.", "The shift exceeds the gap that it corrects, so the strength of the absorption near the edge is uncertain.", "Spin–orbit coupling, which is left out, narrows the band gap by 0.05 eV, and may move the onsets by as much."], "on_the_method": {"known_error": "In our test on pyrite, in which so large a shift was set by d levels, this method put the edge of absorption over 1 eV too high."}}, "run_times": {"this_property": ["HSE06 single point with band energies (4 atoms, 256 k-points, bands at 6 k-points): 18 s on 16 vCPUs (Intel Xeon).", "r²SCAN single point with independent-particle optics (4 atoms, 500 k-points, 44 bands, k·p interpolation between the k-points): 27 s on 4 vCPUs (Intel Xeon).", "r²SCAN single point with independent-particle optics (4 atoms, 500 k-points, 1 k-point for the optics, 12 empty bands): 15 s on 4 vCPUs (Intel Xeon).", "Together these used 7.6 vCPU-minutes."]}}